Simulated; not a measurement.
{"formula": "In2Te3", "space_group": "Imm2", "property": "Bader charges", "method": {"name": "r²SCAN+rVV10, with Bader's analysis of the density", "program": "our DFT code", "known_error": "In our tests on over 100 crystals, our DFT code's and VASP's mean charges of an element differed by 0.01 e in the median, and by about 0.3 e at most, in perchlorates, where our DFT code's match a calculation with all the electrons."}, "notes": ["A Bader charge is not an oxidation state: in a salt it's usually smaller, and in an alloy it also counts how the atoms share the space.", "Our own script averages the atoms' charges, and gives any maximum of the density on a bond between two like atoms of a non-metal or metalloid to those atoms.", "The values leave out spin–orbit coupling.", "The remaining notes are on the crystal's structure and ground state.", "Without spin–orbit coupling, a narrow gap in r²SCAN+rVV10 of a compound of Sb, Te, Hg or Tl can be too wide as well as too narrow."], "caution": "The crystal's structure or ground state is in some doubt; see the notes after the results.", "structure": {"cell": {"a": 4.377, "b": 13.178, "c": 6.247}, "sites": [["In", "4d", 0, 0.16, 0], ["Te", "2a", 0, 0, 0.2784], ["Te", "4d", 0, 0.3502, 0.2085]], "relaxed_in": "r²SCAN+rVV10", "starting_structure": "a calculated one from the Materials Project"}, "values": {"mean_charges_e": {"In": 0.8, "Te": -0.53}, "mean_basin_volumes_Å3": {"In": 24.6, "Te": 43.6}}, "ground_state": {"method": "r²SCAN+rVV10", "program": "our DFT code", "energy_above_hull_meV_per_atom": 9, "magnetic_order": "none"}, "notes_on_the_results": {"notes": ["The remaining notes are on the crystal's structure and ground state.", "The crystal lies 9 meV per atom above another structure of this formula, one from our own calculations in space group Cc."]}, "run_times": {"this_property": ["Our DFT code, r²SCAN+rVV10 single point with Bader charges (5 atoms, 192 k-points): 14 s on 4 vCPUs (AMD EPYC)."]}}